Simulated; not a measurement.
{"title": "A matched pair for the selective deposition of Ru: Ru(EtCp)₂, with BuCCH as the inhibitor, on Ru(0001) and on Si₃N₄", "precursor": "Ru(EtCp)₂ [bis(ethylcyclopentadienyl)ruthenium]", "inhibitor": "BuCCH [1-hexyne]", "co-reactant": "H₂ [hydrogen]", "series": ["Selective deposition: Ru(EtCp)₂ [bis(ethylcyclopentadienyl)ruthenium], after each inhibitor, on two surfaces. The first is bare Ru(0001), and the second is amorphous Si₃N₄ with 4.3 NH₂ and 4.3 NH per nm²"], "method": "Plane-wave PAW DFT, on periodic slabs. Learned potentials quenched any glass and proposed the poses and paths, and r²SCAN+rVV10 refined the lowest, so it gives the structures, bond lengths and charges. The other functionals' energies are single points on those structures, with hybrids only where the slab has a gap. A lower pose or path may exist, and only a few sorts of first reaction were searched. On a layer those were up to three sorts at what is left of the surface, and one attack on the inhibitor.", "known_errors": "Such calculations failed our test of whether they predict a measured selectivity. A kinetic rule, which we fixed beforehand, turned their energies into a call of growth on one surface, on the other, or with no selectivity. It was right for 22 of 50 published cases (44%), where always saying “no selectivity” is right for 25. Of the 25 selective cases it got 6 and had 3 backwards, and it called 9 of the other 25 selective. Where all the functionals agreed it was right for 19 of 38. On 24 further cases it got 11, as does that same guess. This tests the slabs, the energies and that rule together, and says nothing of any one energy's accuracy. The simpler comparisons of rates that are given here weren't tested themselves, and neither they nor the methods' agreement should be read as a forecast of whether or where a film grows. Each surface is one small, ideal patch, which is taken to stay as it is. A rate is that of the most reactive site that was found, however scarce, so a face with few such sites can seem as reactive as one with many. Steps, grain boundaries, dirt, later reactions, the precursor's decomposition in the gas and the growth of nuclei are left out, so a ratio of first steps' rates isn't a film's selectivity. This method's transition states missed our check against measurements: r²SCAN+rVV10 put 18 of 19, mostly of small molecules on silicon and metals, lower against the gas than experiments do, and was off by 0.38 eV on average (76% of their mean size, or 3.7 decades in a rate at 250 °C), and rev-vdW-DF2 by 0.30 eV (59%). A second check judged r²SCAN+rVV10's mean errors by pass marks that we fixed beforehand. Its measurements are mostly of small molecules, and its desorptions mostly of weakly bound ones, near 200 K. The 55 free-energy barriers to desorption from metals were 22% off, mostly too high, which passes, but is no better than guessing one value for all (rev-vdW-DF2 was 30% off, mostly too low, and misses). Without Au and Ag r²SCAN+rVV10's error is 32%, which would miss. The 31 on bare oxides and graphite were 18% off, which passes (rev-vdW-DF2 was 29% off, and misses). The 20 prefactors of desorption were 1.5 decades off, mostly too high, which only just passes, but is no better than guessing one value for all. The 16 free-energy barriers to a first reaction on metals were 26% off, mostly too low, which misses (rev-vdW-DF2 was 26% off, mostly too low, and misses). The 14 free-energy barriers to a layer's decomposition on metals were 51% off, mostly too high, which misses, and is no better than guessing one value for all (rev-vdW-DF2 was 50% off, and misses). The worst was four times too high, in a perfect layer that left its fragments no free site, and 3 more layers gave no value. The 10 chances that a precursor reacts at a collision were 4.2 decades off, too high in 8, which misses, and is no better than guessing one value for all (rev-vdW-DF2 was 4.0 decades off, too high in 8, and misses). About half of those references are our estimates from the dose that saturates a face, whereas the calculation is for its best site. The 12 chances that H₂ or CH₄ reacts at a collision with a metal were 1.6 decades off, too high in 12, which passes (rev-vdW-DF2 was 1.0 decades off, too high in 10, and passes). The 43 full layers' densities were 27% off, which misses. On metals the outcome was right for 42 of 43 molecules that react on heating, and 18 of 27 that leave whole, which misses. Another 5 of its slowest cases hadn't ended. No rate was checked for a precursor of Mo, Ru or Hf, on a native oxide, or for any precursor on a layer. The Si₃N₄ slab isn't in its lowest form. The values here count from the slab as it was prepared, unless they say otherwise.", "definitions": "Energies are electronic ones, in eV, with no zero-point term. A binding energy, a top and a reaction energy count from the surface and the molecule apart, and are negative where they lie lower. A reaction's top is its highest saddle, or what stands in for one, and its products may lie higher still. Its barrier is that top above the whole molecule's bound state, as it's given. No barrier was searched between that state and the gas or a path's start, so the desorption barrier is taken as the binding's size. A reaction's values are those of the site where its path was followed, and its product may lie lower at another. A table of the fastest reaction's rates takes each method's own fastest at each temperature. But on a layer each reaction's way in from the gas was followed too, and gives the top where it's the harder step. A layer's loss counts from the intact layer, with any co-reactant apart. It's that of one of the better-held molecules, so a weaker one may go sooner, and the last ones later. A method that has no value for it is given r²SCAN+rVV10's in the fates. Those and the uptakes are a freshly dosed layer's, before any co-reactant. A star marks what is bound to the surface, and ·H a molecule or ligand that has taken up a hydrogen.", "rates": {"about": "Rates are by transition-state theory, from each named method's energies on r²SCAN+rVV10's structures, with a value for each temperature. The spread is the range of the methods' logarithms. rev-vdW-DF2 and optB88-vdW are close kin, so their agreement shows little. Gases are ideal, with their translation, rigid rotation, symmetry number and spin. Calculated vibrations are r²SCAN+rVV10's harmonic ones, of the whole molecule and of the surface's light atoms that it engages. A small imaginary one counts as real, and any under 50 cm⁻¹ is raised to that. Estimated vibrations come from a rule of ours, which turns a gas's rigid motions into soft vibrations and is fitted to calculated ones, so their prefactors are only typical ones. On 919 calculated states, most of them outside that fit, it misses the free energy's thermal part by 12% on average (about 13-fold in a rate at 280 °C), and by far more with bulky ligands, so it's shifted to match a like calculated state where there is one. For a bulky precursor that is bonded or reacting on an insulator's layer, that shift instead comes from fits of ours to how tightly its structure is held, made on about 4,000 calculated states. With each face left out in turn, they miss those states' thermal part by 5% on average (about threefold in a rate at 250 °C). They're less sure in the most crowded states, and at a top that is no saddle. On a conductor's layer the same fits are used, and are less sure, since they were made on insulators. They're corrected there by half of their mean miss on the clean face, for that precursor or else for others. Every site is taken to cover 0.2 nm², to match the calculated one, to ignore its neighbours and to trap each molecule that strikes it while it's empty. Desorption follows from that by detailed balance. “At once” marks a constant over kT/h, about 10¹³ s⁻¹, where this theory fails and no spread is given. A reaction's rate is how fast an unreacted site is converted for good, if that were its only reaction. A product can fall back until its by-product leaves, or until a further step uses it up, which is assumed to take a second. Only the time that a site spends unreacted is counted, so a rate can exceed that step's. A layer's group that leaves as a molecule counts as lost only once it's in the gas. An H atom that splits off an arriving molecule on a metal is assumed not to return. The rate includes the wait for a molecule, so it can't exceed the collisions, and methods that all reach that limit may still differ on the barrier. Tunnelling, other conformers and a weakly bound molecule's free gliding are left out, so the spread isn't the whole error. These are single steps on an ideal face, and not rates of growth.", "celsius": [150, 250, 350], "pressures_Pa": {"precursor": 10, "inhibitor": 100, "co-reactant": 100}}, "surfaces": {"Ru(0001)": {"is": "bare Ru(0001)", "work_function_eV": {"r²SCAN+rVV10": 5.15}}, "Si₃N₄": {"is": "amorphous Si₃N₄ with 4.3 NH₂ and 4.3 NH per nm²", "note": "This is one patch of 1.2 nm² of one glass, whose sites differ from each other and from other patches'. Its top has tetrahedra that share an edge, which may be unusually reactive.", "slab's_band_edges_from_the_vacuum_eV": {"r²SCAN+rVV10": {"highest_filled": -4.53, "lowest_empty": -0.76}, "HSE06-D3(BJ)": {"highest_filled": -5.15, "lowest_empty": -0.75}}}}, "precursor_on_the_clean_surfaces": {"Ru(0001)": {"cell": "1.01 nm², 64 atoms before the gas, 3×3 k-points and 510 eV", "doubts": ["Some of these results are doubtful; see the notes after them."], "whole_molecule": {"held_by": "3 bonds between its Ru and the face's Ru and 5 bonds between its C and the face's Ru", "shortest_distances_Å": {"its Ru to the face's Ru": 2.56, "its C to the face's Ru": 2.14}, "its_most_stretched_bond": "Ru–C, by 114%", "bader_charge_of_the_bound_molecule_e": -0.38, "binding_energy_eV": {"r²SCAN+rVV10": -3.15, "rev-vdW-DF2": -2.7, "optB88-vdW": -2.62, "spread": "0.53 eV (17%)"}, "vibrations": "calculated", "desorption": {"log10_prefactor_per_second_at_250_C": 18.1, "log10_rate_constant_per_second": {"r²SCAN+rVV10": [-20.3, -13.0, -8.0], "rev-vdW-DF2": [-15.0, -8.6, -4.3], "optB88-vdW": [-14.0, -7.9, -3.7], "spread": [6.3, 5.1, 4.3]}}}, "fastest_reaction_by_r²SCAN+rVV10_at_250_C": {"equation": "Ru(EtCp)₂ → C₁₄H₁₇Ru* + H*, by C–H scission", "doubts": ["Its top is the highest structure on the lowest way through all that DFT's search calculated, and may be no true saddle.", "Some of these results are doubtful; see the notes after them."], "sort": "scission of one of its C–H bonds", "lengths_at_its_top_Å": {"C–H, parting": 1.44}, "bader_charge_of_the_gas's_atoms_at_its_end_e": -0.59, "reaction_energy_eV": {"r²SCAN+rVV10": -3.94, "rev-vdW-DF2": -3.44, "optB88-vdW": -3.31, "spread": "0.63 eV (16%)"}, "vibrations": "calculated", "log10_prefactor_per_second_at_250_C": 13.0, "notes_on_the_results": {"doubts": ["An approximate top stands in for its transition state, so its rate is rough.", "On its path the molecule comes near its periodic image, so the values include that contact."]}}, "other_reactions": [{"equation": "Ru(EtCp)₂ → Ru(EtCp)* + EtCp*", "no_result": "DFT followed it, but its top, its product or its rate was unsound, so its values are left out. As calculated it wasn't clearly faster than those that are given, though it might be."}], "notes_on_the_results": {"doubts": ["The bound molecule comes within 2.3 Å of its periodic image, so its energy includes that contact.", "The bound molecule has a bond far longer than in the gas (Ru–C, by 114%), so it's only loosely called whole. Its binding, and the barriers that count from it, are those of a molecule that has already opened or partly come apart."]}}, "Si₃N₄": {"cell": "1.16 nm², 105 atoms before the gas, 1×1 k-points and 510 eV", "doubts": ["Some of these results are doubtful; see the notes after them."], "whole_molecule": {"held_by": "no bond or hydrogen bond, going by distances", "shortest_distances_Å": {"its H to the face's Si": 2.65}, "bader_charge_of_the_bound_molecule_e": -0.01, "binding_energy_eV": {"r²SCAN+rVV10": -0.91, "rev-vdW-DF2": -0.8, "optB88-vdW": -1.08, "HSE06-D3(BJ)": -1.05, "ωB97M-V": -1.04, "spread": "0.28 eV (31%)"}, "vibrations": "calculated", "desorption": {"log10_prefactor_per_second_at_250_C": 17.6, "log10_rate_constant_per_second": {"r²SCAN+rVV10": [8.0, 9.8, 11.0], "rev-vdW-DF2": [9.3, 10.9, 12.0], "optB88-vdW": [6.0, 8.2, 9.7], "HSE06-D3(BJ)": [6.3, 8.5, 9.9], "ωB97M-V": [6.5, 8.6, 10.0], "spread": [3.3, 2.7, 2.3]}}}, "fastest_reaction_by_r²SCAN+rVV10_at_250_C": {"equation": "N–H* + Ru(EtCp)₂ → N–Ru(EtCp)* + EtCpH", "doubts": ["Some of these results are doubtful; see the notes after them."], "sort": "exchange of its EtCp with the face's N–H", "lengths_at_its_top_Å": {"N–H, parting": 1.43, "H–C, forming": 1.29, "Ru–N, forming": 2.11}, "reaction_energy_with_the_by_product_in_the_gas_eV": {"r²SCAN+rVV10": 1.74, "rev-vdW-DF2": 1.67, "optB88-vdW": 1.47, "HSE06-D3(BJ)": 1.69, "ωB97M-V": 1.82, "spread": "0.35 eV (20%)"}, "desorption_barrier_of_the_by_product_eV": {"r²SCAN+rVV10": 0.66, "rev-vdW-DF2": 0.56, "optB88-vdW": 0.74, "HSE06-D3(BJ)": 0.54, "ωB97M-V": 0.48, "spread": "0.26 eV (39%)"}, "vibrations": "calculated", "log10_prefactor_per_second_at_250_C": 12.3, "notes_on_the_results": {"doubts": ["A stretch of its way has no located saddle, and a higher one may lie there.", "A path with a saddle 0.18 eV lower was passed over, for its poorer product or its other stages."]}}, "notes_on_the_results": {"doubts": ["The bound molecule comes within 2.7 Å of its periodic image, so its energy includes that contact."]}}}, "inhibitor_on_the_clean_surfaces": {"Ru(0001)": {"cell": "1.01 nm², 64 atoms before the gas, 3×3 k-points and 510 eV", "whole_molecule": {"held_by": "6 bonds between its C and the face's Ru", "shortest_distances_Å": {"its C to the face's Ru": 2.13}, "its_most_stretched_bond": "C–C, by 19%", "bader_charge_of_the_bound_molecule_e": -0.67, "binding_energy_eV": {"r²SCAN+rVV10": -3.71, "rev-vdW-DF2": -3.35, "optB88-vdW": -3.19, "spread": "0.52 eV (14%)"}, "vibrations": "calculated", "desorption": {"log10_prefactor_per_second_at_250_C": 19.0, "log10_rate_constant_per_second": {"r²SCAN+rVV10": [-25.0, -16.6, -10.9], "rev-vdW-DF2": [-20.8, -13.1, -8.0], "optB88-vdW": [-18.8, -11.6, -6.7], "spread": [6.2, 5.0, 4.2]}}}, "fastest_reaction_by_r²SCAN+rVV10_at_250_C": {"equation": "BuCCH → C₆H₉* + H*, by C–H scission", "doubts": ["Some of these results are doubtful; see the notes after them."], "sort": "scission of its C–H bond", "lengths_at_its_top_Å": {"C–H, parting": 1.57}, "bader_charge_of_the_gas's_atoms_at_its_end_e": -1.05, "reaction_energy_eV": {"r²SCAN+rVV10": -3.86, "rev-vdW-DF2": -3.42, "optB88-vdW": -3.21, "spread": "0.65 eV (17%)"}, "vibrations": "calculated", "log10_prefactor_per_second_at_250_C": 13.3, "notes_on_the_results": {"doubts": ["By r²SCAN+rVV10 at 250 °C its H could return within a second, so its rate holds only if that H is carried off."]}}}, "Si₃N₄": {"cell": "1.16 nm², 105 atoms before the gas, 1×1 k-points and 510 eV", "whole_molecule": {"held_by": "no bond or hydrogen bond, going by distances", "shortest_distances_Å": {"its H to the face's N": 2.19}, "bader_charge_of_the_bound_molecule_e": -0.01, "binding_energy_eV": {"r²SCAN+rVV10": -0.79, "rev-vdW-DF2": -0.71, "optB88-vdW": -0.87, "HSE06-D3(BJ)": -0.87, "ωB97M-V": -0.83, "spread": "0.16 eV (20%)"}, "vibrations": "calculated", "desorption": {"log10_prefactor_per_second_at_250_C": 17.2, "log10_rate_constant_per_second": {"r²SCAN+rVV10": [8.9, 10.5, 11.6], "rev-vdW-DF2": [10.0, 11.4, 12.3], "optB88-vdW": [8.0, 9.8, 11.0], "HSE06-D3(BJ)": [8.0, 9.8, 11.0], "ωB97M-V": [8.5, 10.2, 11.3], "spread": [2.0, 1.6, 1.3]}}}, "fastest_reaction_by_r²SCAN+rVV10_at_250_C": {"equation": "BuCCH → C₆H₉* + H*, by C–H scission, opening one of the face's Si–N bonds", "sort": "scission of its C–H bond", "lengths_at_its_top_Å": {"C–H, parting": 2.02, "N–Si, parting": 1.9, "H–N, forming": 1.02, "C–Si, forming": 2.63}, "bader_charge_of_the_gas's_atoms_at_its_end_e": -0.46, "reaction_energy_eV": {"r²SCAN+rVV10": -0.55, "rev-vdW-DF2": -0.46, "optB88-vdW": -0.62, "HSE06-D3(BJ)": -0.58, "ωB97M-V": -0.5, "spread": "0.16 eV (29%)"}, "vibrations": "calculated", "log10_prefactor_per_second_at_250_C": 12.1}, "other_reactions": [{"equation": "N–H* + BuCCH → N–(BuCCH·H)*", "r²SCAN+rVV10": {"reaction_energy_eV": -1.89}}, {"equation": "NH₂* + BuCCH → C₆H₉* + NH₃", "r²SCAN+rVV10": {"reaction_energy_with_the_by_product_in_the_gas_eV": 0.01}}, {"equation": "BuCCH → C₆H₁₀*, with new covalent bonds", "r²SCAN+rVV10": {"reaction_energy_eV": -1.77}}]}}, "inhibitor_layers": {"Ru(0001)": {"form": "a layer of C₆H₉ from BuCCH, held by C–Ru bonds (BuCCH → C₆H₉* + ½ H₂)", "molecules_in_the_cell": 10, "molecules_per_nm2": 6.3, "height_Å": 7.8, "bonds_to_the_face": {"C–Ru": {"for_each_molecule": 5.0, "mean_Å": 2.12}}, "share_of_the_face_hidden_from_above": 1.0, "widest_opening_from_above_Å": 0.1, "widest_opening_with_one_missing_Å": 1.7, "energy_of_adding_the_first_eV": {"r²SCAN+rVV10": -3.19, "rev-vdW-DF2": -2.88, "optB88-vdW": -2.74, "spread": "0.45 eV (14%)"}, "loss_by_H₂": {"equation": "C₆H₉* + H₂ → BuCCH + H*", "doubts": ["Some of these results are doubtful; see the notes after them."], "reaction_energy_with_the_by_product_in_the_gas_eV": {"r²SCAN+rVV10": 1.53, "rev-vdW-DF2": 1.33, "optB88-vdW": 1.45, "spread": "0.20 eV (13%)"}, "vibrations": "calculated", "log10_rate_per_molecule_per_second": {"r²SCAN+rVV10": [-11.5, -8.6, -6.5], "rev-vdW-DF2": [-12.2, -9.1, -7.0], "optB88-vdW": [-12.8, -9.6, -7.4], "spread": [1.3, 1.0, 0.9]}, "notes_on_the_results": {"doubts": ["A stretch of its way has no located saddle, and a higher one may lie there.", "The layer is crowded, in that its weakest molecule gains 1.3 eV less than a lone one in r²SCAN+rVV10. Any one molecule's loss can relieve that, so a fast loss may only thin the layer."]}}}, "Si₃N₄": {"no_layer": "No layer was built, since by r²SCAN+rVV10 the whole molecule leaves within a second even at 100 °C, and no reaction that was found would leave a lasting product within an hour at 1 kPa and up to 400 °C."}}, "precursor_on_a_full_layer": {"Ru(0001)": {"cell": "1.57 nm², with 250 atoms in the slab and its layer, 2×2 k-points and a cutoff of 510 eV", "not_searched": ["No attack on the inhibitor was searched, since none of the usual sorts suits it and this precursor.", "The clean face's reaction Ru(EtCp)₂ → Ru(EtCp)* + EtCp* wasn't searched here."], "whole_molecule": {"held_by": "no bond or hydrogen bond, going by distances", "shortest_distances_Å": {"its H to an inhibitor's H": 2.21}, "height_of_its_Ru_above_the_undisturbed_layer's_highest_heavy_atom_Å": 3.7, "bader_charge_of_the_bound_molecule_e": 0.01, "binding_energy_eV": {"r²SCAN+rVV10": -0.6, "rev-vdW-DF2": -0.53, "optB88-vdW": -0.79, "spread": "0.26 eV (43%)"}, "vibrations": "estimated", "desorption": {"log10_rate_constant_per_second": {"r²SCAN+rVV10": [12.5, "at once", "at once"], "rev-vdW-DF2": ["at once", "at once", "at once"], "optB88-vdW": [10.2, 11.8, 12.8]}}}}}, "precursor_on_a_layer_with_one_molecule_missing": {"Ru(0001)": {"cell": "1.57 nm², with 235 atoms in the slab and its layer, 2×2 k-points and a cutoff of 510 eV", "not_searched": ["No attack on the inhibitor was searched, since none of the usual sorts suits it and this precursor.", "The clean face's reaction Ru(EtCp)₂ → Ru(EtCp)* + EtCp* wasn't searched here."], "whole_molecule": {"held_by": "no bond or hydrogen bond, going by distances", "shortest_distances_Å": {"its H to an inhibitor's H": 2.35}, "height_of_its_Ru_above_the_undisturbed_layer's_highest_heavy_atom_Å": 3.5, "bader_charge_of_the_bound_molecule_e": 0.01, "binding_energy_eV": {"r²SCAN+rVV10": -0.64, "rev-vdW-DF2": -0.55, "optB88-vdW": -0.82, "spread": "0.27 eV (42%)"}, "vibrations": "estimated", "desorption": {"log10_rate_constant_per_second": {"r²SCAN+rVV10": [12.0, "at once", "at once"], "rev-vdW-DF2": ["at once", "at once", "at once"], "optB88-vdW": [9.8, 11.4, 12.5]}}}, "fastest_reaction_by_r²SCAN+rVV10_at_250_C": {"equation": "Ru(EtCp)₂ → C₁₄H₁₇Ru* + H*, by C–H scission", "doubts": ["Some of these results are doubtful; see the notes after them."], "sort": "scission of one of its C–H bonds", "lengths_at_its_top_Å": {"C–H, parting": 1.69}, "reaction_energy_eV": {"r²SCAN+rVV10": 1.79, "rev-vdW-DF2": 2.21, "optB88-vdW": 1.89, "spread": "0.42 eV (23%)"}, "vibrations": "estimated", "log10_prefactor_per_second_at_250_C": 11.4, "notes_on_the_results": {"doubts": ["By r²SCAN+rVV10 at 250 °C its H could return within a second, so its rate holds only if that H is carried off."]}}}}, "comparison": {"about": "These are calculated steps on ideal slabs, and no forecast of whether or where a film grows, even where the methods agree. A rule that we built on such steps called 22 of 50 published cases of selective deposition rightly (44%), where always saying “no selectivity” gets 25. What follows comes from the same states as the rates above. The precursor's uptake is how often an empty site gains it for at least a second. Where the bound molecule stays that long, every collision is assumed to count, less any that a calculated saddle before that state turns back. Otherwise it's the collisions times the chance of its likeliest reaction that leaves its central atom there. It has a range where a product can fall back or carry that atom off, or where the whole molecule, if it ignored its neighbours, would fill most sites but leaves within a second, as the further step that uses that state up takes a second or no time. Where r²SCAN+rVV10 has a by-product leave within that second, its calculated exit is the further step, and gives no range. By our own criterion the inhibitor stays where a lone molecule takes the layer's form within 100 s at 100 Pa, and then can't return to the gas within a second. A form that loses an H to a metal, or an acidic one to a bare metallic nitride's N or a metal's adsorbed O (whose hop to the metal is assumed), stays instead unless it's over 0.2 eV uphill in free energy, with that H adsorbed or gone as H₂ at 0.1 Pa, and always where we lack the H's energy. The layer is then taken to be complete, unless heat removes one of its molecules, or takes one over the top of a scission on a metal (other than a β hydrogen's), within a second, which may only thin it, and the precursor then has no rate. Nor has it where a form that wouldn't last crosses such a top, or loses one of two fragments other than H, sooner than it returns to the gas. Otherwise, where no form stays the surface is taken to be clean, though a few molecules may still break there, and where only another form does, whose layer wasn't calculated, the precursor has no rate. A layer is full by our own cut-off on what a further molecule gains, and a missing molecule's site is as it was before the inhibitor came. Further bonds, cross-links and reactions of a molecule's leftover ligands are left out, and only a few sorts of loss were searched. A form that has given off a by-product is assumed not to return, though on a hydroxylated oxide it might, by taking a neighbouring OH's proton.", "the_inhibitor's_fate": {"Ru(0001)": {"note": "These leave out its decomposition, which has no calculated rate.", "r²SCAN+rVV10": ["stays unless it decomposes", "stays unless it decomposes", "stays unless it decomposes"], "rev-vdW-DF2": ["stays unless it decomposes", "stays unless it decomposes", "stays unless it decomposes"], "optB88-vdW": ["stays unless it decomposes", "stays unless it decomposes", "stays unless it decomposes"]}, "Si₃N₄": {"r²SCAN+rVV10": ["reacts too slowly to stay", "reacts too slowly to stay", "reacts too slowly to stay"], "rev-vdW-DF2": ["reacts too slowly to stay", "reacts too slowly to stay", "reacts too slowly to stay"], "optB88-vdW": ["reacts too slowly to stay", "reacts too slowly to stay", "reacts too slowly to stay"], "HSE06-D3(BJ)": ["reacts too slowly to stay", "reacts too slowly to stay", "reacts too slowly to stay"], "ωB97M-V": ["reacts too slowly to stay", "reacts too slowly to stay", "reacts too slowly to stay"]}}, "log10_of_the_precursor's_uptake_on_Ru(0001)_over_that_on_Si₃N₄": {"without the inhibitor": {"r²SCAN+rVV10": [24.2, 20.6, 18.1], "rev-vdW-DF2": [24.3, 20.7, 18.2], "optB88-vdW": [20.4, 17.5, 15.5], "spread": [3.9, 3.2, 2.7]}}, "at_250_C": {"the inhibitor": "By r²SCAN+rVV10, on Ru(0001) the inhibitor stays unless it decomposes, and on Si₃N₄ it reacts too slowly to stay. On Ru(0001) no rate is given for the layer's loss by heat. The film's own surface is like Ru(0001), so in this model further doses of the inhibitor would fare on the film as they do there.", "without the inhibitor": "By r²SCAN+rVV10, on Ru(0001) the precursor binds by 3.2 eV and stays, and is assumed to be taken up at every collision, which is an upper limit, as any barrier on its way in is left out. On Ru(0001) its bound state already has a bond far longer than in the gas, and so is partly reacted. On Si₃N₄ the precursor is taken up by reacting (N–H* + Ru(EtCp)₂ → N–Ru(EtCp)* + EtCpH), at under 10^-10 s⁻¹. On Si₃N₄ part of that reaction's way has no calculated top, so the rate may be too high. On Si₃N₄ that reaction may have an easier way than the one that is given, so the rate may be too low. Its calculated uptake is at least tenfold faster on Ru(0001) by all 3 methods."}}, "run_times": {"about": "Measured hours of all the calculations that this pair draws on, most of which other records share. A card is a GPU.", "programs": ["dft", "dft", "PET-MAD-S 1.6.0", "simple-dftd3 1.7"], "r²SCAN+rVV10": {"core_hours": 2189.79, "card_hours": 0.31}, "rev-vdW-DF2": {"core_hours": 216.77}, "optB88-vdW": {"core_hours": 194.91}, "HSE06-D3(BJ)": {"core_hours": 14.1, "card_hours": 0.04}, "ωB97M-V": {"core_hours": 49.27, "card_hours": 0.06}, "searches, and other runs": {"core_hours": 613.3, "card_hours": 0.28}}}